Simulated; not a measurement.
{"formula": "W2Ga2Al7", "space_group": "C2/m", "property": "orbital make-up of the electronic states", "method": {"name": "r²SCAN, with Löwdin's projections of the states", "program": "our DFT code", "known_error": "In our tests on 61 crystals, our DFT code and VASP agreed within 0.05 eV on a centre and 1 point on a share nine times in ten, but another choice of orbitals often changes a share by 10 to 60% of itself, and typically moves a centre by 0.1 eV, or by 0.3 for an early metal's d and 0.7 for a metal's p."}, "notes": ["Our DFT code projects the states on free atoms' orbitals, made orthogonal by Löwdin's method, and our own script averages over energy, so counts and shares are approximate.", "A shell's centre is the mean energy of the middle 80% of its filled states, over all its element's atoms, and its marks are the means around their 10% and 90% points. Its count includes its share of the bonds, so a formally empty shell has one too.", "Energies are from the Fermi level, and states are counted down to −17 eV. A shell may have gaps between its marks, so its centre is a mean and needn't be a level. Weight in a distant band can pull a mark far out, and the centre too.", "Densities of states are of both spins, and are converged to about 5%, except beside narrow peaks and in dips. Those at the Fermi level are averaged over about 0.1 eV, so beside a steep edge they take in its tail.", "The rest of the states lies in shells that aren't named, such as most elements' outer s, or in no orbital, as between the atoms. Most metals' empty p shells aren't projected on, so their neighbours' counts and shares take in part of that weight.", "These states are calculated without spin–orbit coupling, which would split W 5d."], "values": {"filled_shells": {"W 5d": {"electrons_per_atom": 5.5, "centre_eV": -2.64, "lower_mark_eV": -5.6, "upper_mark_eV": -0.7}, "Ga 4s": {"electrons_per_atom": 1.0, "centre_eV": -7.36, "lower_mark_eV": -10.8, "upper_mark_eV": -3.0}, "Ga 4p": {"electrons_per_atom": 2.3, "centre_eV": -4.28, "lower_mark_eV": -8.7, "upper_mark_eV": -1.0}, "Al 3p": {"electrons_per_atom": 2.0, "centre_eV": -4.41, "lower_mark_eV": -9.0, "upper_mark_eV": -1.2}}, "states_at_the_fermi_level_per_eV_per_atom": 0.28, "mean_states_per_eV_per_atom_in_ranges_from_the_fermi_level": {"−1.5 to 0 eV": 0.36, "−0.3 to 0 eV": 0.31, "0 to 0.3 eV": 0.32, "0 to 1.5 eV": 0.4}, "shares_at_the_fermi_level_percent": {"W 5d": 38, "Al 3p": 30, "Ga 4p": 14, "Ga 4s": 2, "the rest": 16}, "states_at_the_fermi_level_per_eV_per_atom_of_its_element": {"W 5d": 0.59, "Ga 4s": 0.024, "Ga 4p": 0.22, "Al 3p": 0.13}}, "structure": {"cell": {"a": 7.051, "b": 8.144, "c": 6.551, "beta": 110.55}, "sites": [["W", "4i", 0.3895, 0, 0.6979], ["Ga", "4g", 0, 0.2641, 0], ["Al", "2c", 0, 0, 0.5], ["Al", "4i", 0.2107, 0, 0.9859], ["Al", "8j", 0.1906, 0.3038, 0.6588]], "relaxed_in": "r²SCAN", "starting_structure": "a calculated one from the Alexandria database"}, "ground_state": {"method": "r²SCAN", "program": "our DFT code", "energy_above_hull_meV_per_atom": 104, "magnetic_order": "none"}, "notes_on_the_results": {"notes": ["Within 1.5 eV of the Fermi level the density of states, per eV and atom and averaged over about 0.1 eV, is highest (0.46) at +0.85 eV. Within 1.5 eV of the Fermi level it is lowest (0.26) at −0.90 eV."]}, "run_times": {"this_property": ["Our DFT code, r²SCAN single point with density of states (11 atoms, 294 k-points, 1,859-point k-mesh for the density of states): 34 s on 16 vCPUs (Intel Xeon)."]}}